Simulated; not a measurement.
{"formula": "Sc5Ni2Bi", "space_group": "I4/mcm", "property": "electric field gradients and quadrupole couplings", "method": {"name": "r²SCAN", "program": "our DFT code", "known_error": "In our tests on 74 crystals, none a known magnet or with a U, 83 quadrupole couplings lay typically 10% from the measured ones, but small ones can be far off, and in four salts with nearly degenerate d orbitals Fe's Mössbauer splittings were mostly 1.6 to 3 times too large."}, "notes": ["The gradients are for atoms at rest. Vzz is the tensor's principal value of largest size. A coupling is the size of eQVzz/h, for the isotope's tabulated quadrupole moment Q (Stone, IAEA, INDC(NDS)-0833, 2021, and for Bi arXiv:2503.19488). A site's number counts its element's sites in the structure's order. The gradients are calculated with harder PAW data than usual, which can change the gradients at elements other than Bi by about a tenth.", "Spin–orbit coupling is left out, which can move the gradients at and beside Bi. In our tests it moved some heavy elements' by next to nothing, and Bi's in Bi₂Se₃ by over half.", "The gradient at Ni is less sure than the known error says. In our repeats of gradients over 0.3 × 10²¹ V/m² that passed our other checks, our DFT code's and VASP's sizes differed by over a quarter at 17 of 48 sites of Ni and 12 of 44 of Ir, against 4% of all others.", "The gradients are those of the magnetic state, whose order, uneven filling of the orbitals or slight distortion can give a site a gradient or an asymmetry that the structure's symmetry forbids. Where it makes a site's atoms differ, the largest is given. An NQR line leaves out the hyperfine field of that order, which would split it."], "caution": "Some of these results are doubtful; see the notes after them.", "structure": {"cell": {"a": 7.211, "c": 12.736}, "sites": [["Sc", "4c", 0, 0, 0], ["Sc", "16l", 0.1583, 0.6583, 0.1285], ["Ni", "8h", 0.3697, 0.8697, 0], ["Bi", "4a", 0, 0, 0.25]], "relaxed_in": "r²SCAN", "starting_structure": "a calculated one, made by putting other elements into a structure from the Materials Project or the Crystallography Open Database and relaxing it with the learned potential PET-OMat"}, "values": {"sites": {"Sc1": {"Vzz_1e21_V_per_m2": 5.65, "asymmetry": 0.0, "isotope": "45Sc", "quadrupole_coupling_size_MHz": 30.1, "highest_NQR_line_MHz": 6.44}, "Sc2": {"Vzz_1e21_V_per_m2": 1.33, "asymmetry": 0.69, "isotope": "45Sc", "quadrupole_coupling_size_MHz": 7.06, "highest_NQR_line_MHz": 1.44}, "Ni": {"Vzz_1e21_V_per_m2": -2.96, "asymmetry": 0.16, "isotope": "61Ni", "quadrupole_coupling_size_MHz": 11.6, "highest_NQR_line_MHz": 5.83}, "Bi": {"Vzz_1e21_V_per_m2": 0.51, "asymmetry": 0.0, "Vzz_axis": "along c (towards a neighbouring Sc)", "isotope": "209Bi", "quadrupole_coupling_size_MHz": 5.21, "highest_NQR_line_MHz": 0.868}}}, "ground_state": {"method": "r²SCAN", "program": "our DFT code", "energy_above_hull_meV_per_atom": 18, "magnetic_order": "ferromagnetic", "kind_of_order_is_decided_in_this_method": false}, "notes_on_the_results": {"notes": ["By Löwdin's projections, Bi's p orbital along the axis of Vzz holds 1.35 electrons, and the two across it 1.40 each on average. These counts move charge from anions to cations, so they compare only between sites with like neighbours, and to about 0.03 electron. In our tests an imbalance of under 0.2 electron followed the gradient poorly.", "At Sc1, Sc2 and Ni, a coarser mesh of k-points may change the gradient by up to a quarter, or by 0.04 × 10²¹ V/m² where it is small.", "The remaining notes are on the crystal's structure and ground state.", "The magnetic order is undecided, since the lowest states are too close to rank with confidence. DFT often gives a metal weak moments that the real one lacks, so this one's may not be real."]}, "run_times": {"this_property": ["Our DFT code, r²SCAN single point with electric field gradients, 2 runs (16 atoms, spin-polarised, 800 eV cutoff): 1.9 min (256 k-points) and 3.2 min (600 k-points) on 16 vCPUs (AMD EPYC).", "Our DFT code, r²SCAN single point (16 atoms, 256 k-points, spin-polarised): 64 s on 16 vCPUs (AMD EPYC).", "Together these used 99 vCPU-minutes."]}}